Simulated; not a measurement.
{"formula": "Mn2TiV3(PO4)6", "space_group": "P1", "property": "refractive index and optical absorption", "method": {"name": "r²SCAN+U by independent particles, moved to HSE06's gap, without excitons, local fields, phonons or spin–orbit coupling", "program": "dft", "known_error": "We have no test on magnets, and in our tests on 54 other crystals with direct gaps over 1.2 eV, it missed the refractive index measured below the gap by 3% on average."}, "notes": ["HSE06 can hold up moments and open a false gap in a compound that is really a metal, as many with one d electron or a mixed valence are.", "The onsets share the error of HSE06's gap. In our tests on 44 magnetic insulators of 3d metals, HSE06 missed the measured gap, mostly an edge of absorption, by 0.7 eV on average, and was usually too wide.", "The remaining notes are on the crystal's structure and ground state.", "In our tests on oxides, the gap in r²SCAN with a U missed measured ones by 0.5 eV on average, and was about as often too wide as too narrow.", "r²SCAN+U can choose the wrong magnetic order, or give one to a crystal that really has none.", "With a U, an order of the d orbitals can distort a crystal far more than it really does."], "caution": "Some of these results are doubtful; see the notes after them.", "structure": {"cell": {"a": 8.528, "b": 8.539, "c": 8.549, "alpha": 90.21, "beta": 119.85, "gamma": 119.78}, "sites": [["Mn", "1a", 0, 0, 0], ["Mn", "1a", 0.0016, 0.4973, 0.4994], ["Ti", "1a", 0.7079, 0.6437, 0.3533], ["V", "1a", 0.2806, 0.8566, 0.1385], ["V", "1a", 0.2888, 0.3513, 0.6439], ["V", "1a", 0.7183, 0.1416, 0.8586], ["P", "1a", 0.2072, 0.457, 0.2518], ["P", "1a", 0.2088, 0.9561, 0.4589], ["P", "1a", 0.4956, 0.7473, 0.9546], ["P", "1a", 0.5, 0.249, 0.0397], ["P", "1a", 0.7892, 0.0424, 0.5388], ["P", "1a", 0.7901, 0.5375, 0.7484], ["O", "1a", 0.0203, 0.7607, 0.4346], ["O", "1a", 0.0377, 0.2635, 0.0903], ["O", "1a", 0.1778, 0.4317, 0.4175], ["O", "1a", 0.1778, 0.9475, 0.2649], ["O", "1a", 0.1851, 0.1163, 0.503], ["O", "1a", 0.1859, 0.6162, 0.1993], ["O", "1a", 0.3142, 0.0879, 0.0475], ["O", "1a", 0.325, 0.5815, 0.7611], ["O", "1a", 0.3695, 0.8039, 0.9874], ["O", "1a", 0.3867, 0.3174, 0.8799], ["O", "1a", 0.4219, 0.9902, 0.6167], ["O", "1a", 0.4348, 0.5046, 0.3175], ["O", "1a", 0.5633, 0.4928, 0.6814], ["O", "1a", 0.577, 0.0112, 0.379], ["O", "1a", 0.6089, 0.6821, 0.1168], ["O", "1a", 0.6247, 0.1915, 0.0066], ["O", "1a", 0.6736, 0.4136, 0.2347], ["O", "1a", 0.6803, 0.91, 0.9466], ["O", "1a", 0.8077, 0.8804, 0.4925], ["O", "1a", 0.8163, 0.3817, 0.8085], ["O", "1a", 0.8196, 0.0517, 0.7323], ["O", "1a", 0.822, 0.5594, 0.5843], ["O", "1a", 0.9619, 0.7318, 0.9108], ["O", "1a", 0.9801, 0.2366, 0.5646]], "relaxed_in": "r²SCAN+U (U = 1.7 eV on Mn, 1.4 eV on Ti and 1 eV on V)", "starting_structure": "a calculated one from the Materials Project"}, "values": {"refractive_index_at_long_wavelengths": 1.83, "electronic_permittivity": 3.36, "refractive_index_at_589_nm": 1.81, "refractive_index_at_589_nm_by_polarisation": {"at 42° from c": 1.74, "at 49° from c": 1.83, "at 32° from b": 1.87}, "birefringence_at_long_wavelengths": 0.058, "birefringence_at_589_nm": 0.134, "abbe_number": null, "onset_of_direct_absorption_at_1_per_μm_eV": 1.8, "onset_above_band_gap_eV": 0.01, "onset_of_direct_absorption_at_10_per_μm_eV": 3.41, "direct_absorption_at_589_nm_per_μm": 1.5, "efficiency_of_an_ideal_solar_cell_0.5_μm_thick_by_direct_absorption_percent": 15.5}, "ground_state": {"method": "r²SCAN+U", "program": "dft", "energy_above_hull_meV_per_atom": 5, "magnetic_order": "antiferromagnetic", "kind_of_order_is_decided_in_this_method": false}, "notes_on_the_results": {"notes": ["Every transition is moved up by 1.33 eV, which makes the least direct gap 1.80 eV, as in HSE06. That is also its band gap, to within 0.02 eV.", "The transition across r²SCAN+U's least direct gap is forbidden or nearly so: its Kane energy 2|p|²/m is under 0.01 eV. No transition at that point up to 3.0 eV higher has a mean Kane energy of 1 eV.", "The polarisations' onsets lie close together: their spread, from where one reaches 1 per μm to where all do, is 0.03 eV.", "Up to 9 eV, the mean ε₂, smoothed by 0.1 eV, has 8 peaks, of which the lowest in energy and the most prominent are 0.39 at 2.0 eV, 1.2 at 4.2 eV, 1.9 at 5.3 eV and 1.8 at 6.3 eV.", "Light of 589 nm lies above the direct gap, so the index there is the real part of a complex one, which we haven't tested and which can change fast with the wavelength. The mean index rises by 0.1434 from 656 to 486 nm, for an Abbe number of 5.6, which doesn't count, since the crystal absorbs at or near those wavelengths.", "Sunlight (AM1.5G) offers 19.9 mA/cm² above the band gap of 1.79 eV, of which a film 500 nm thick on a mirror, with no reflection at its front, absorbs 11.4. With only the radiative loss of a perfect absorber with that gap, a film's efficiency would be 15.5%. That is as uncertain as the absorption near the edge.", "The shift exceeds the gap that it corrects, so the strength of the absorption near the edge is uncertain. Where that absorption is strong, the index is uncertain too, even at long wavelengths. In a magnet one shift for all transitions is crude, and those within an ion's own shell, which colour many such crystals, are missing.", "The remaining notes are on the crystal's structure and ground state.", "The crystal's structure is within 0.1 Å of space group R3.", "The crystal's relaxation began in space group R3 with 36 atoms in the primitive cell, and didn't keep that symmetry.", "The magnetic order is undecided, since the lowest states are too close to rank with confidence."]}, "run_times": {"this_property": ["HSE06 single point with band energies (72 atoms, 4 k-points, bands at 4 k-points, spin-polarised): 3.4 min on 32 vCPUs (AMD EPYC).", "r²SCAN+U single point with independent-particle optics (72 atoms, 72 k-points, 257 empty bands, k·p interpolation between the k-points, spin-polarised): 2.1 h on 32 vCPUs (AMD EPYC).", "r²SCAN+U single point with independent-particle optics (72 atoms, 72 k-points, 1 k-point for the optics, 141 empty bands, spin-polarised): 59 min on 16 vCPUs (AMD EPYC).", "Together these used 84 vCPU-hours."]}}